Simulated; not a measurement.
{"formula": "Ba3Ir4Sn16", "space_group": "I4/mmm", "property": "orbital make-up of the electronic states", "method": {"name": "r²SCAN, with Löwdin's projections of the states", "program": "our DFT code", "known_error": "In our tests on 61 crystals, our DFT code and VASP agreed within 0.05 eV on a centre and 1 point on a share nine times in ten, but another choice of orbitals often changes a share by 10 to 60% of itself, and typically moves a centre by 0.1 eV, or by 0.3 for an early metal's d and 0.7 for a metal's p."}, "notes": ["Our DFT code projects the states on free atoms' orbitals, made orthogonal by Löwdin's method, and our own script averages over energy, so counts and shares are approximate.", "A shell's centre is the mean energy of the middle 80% of its filled states, over all its element's atoms, and its marks are the means around their 10% and 90% points. Its count includes its share of the bonds, so a formally empty shell has one too.", "Energies are from the Fermi level, and states are counted down to −12 eV, or −17 for Ba 5p, Sn 5s and Sn 5p. A shell may have gaps between its marks, so its centre is a mean and needn't be a level. Weight in a distant band can pull a mark far out, and the centre too.", "Densities of states are of both spins, and are converged to about 5%, except beside narrow peaks and in dips. Those at the Fermi level are averaged over about 0.1 eV, so beside a steep edge they take in its tail.", "The rest of the states lies in shells that aren't named, such as most elements' outer s, or in no orbital, as between the atoms. Most metals' empty p shells aren't projected on, so their neighbours' counts and shares take in part of that weight.", "The empty d shell of Ba is projected on for the shares, and not for the counts.", "The d shell of Ba is wide enough to take in part of the neighbours' states, so its weight at the Fermi level can be too high.", "These states are calculated without spin–orbit coupling, which would split Ba 5p, Ir 5d and Sn 5p.", "The remaining notes are on the crystal's structure and ground state.", "r²SCAN puts grey tin, the reference for Sn, about 0.1 eV per atom too far below white tin, the metal (against the real difference in Mehl et al., arXiv:2010.07168). So a metal's formation energy can be about 0.1 eV too high for each Sn atom, as our fit to measured intermetallics also finds, with a wide scatter. That changes its energy above the hull only where elemental Sn is a competing phase."], "values": {"filled_shells": {"Ba 5p": {"electrons_per_atom": 6.0, "centre_eV": -14.21, "lower_mark_eV": -14.4, "upper_mark_eV": -14.0}, "Ir 5d": {"electrons_per_atom": 8.2, "centre_eV": -2.76, "lower_mark_eV": -4.7, "upper_mark_eV": -1.2}, "Sn 5s": {"electrons_per_atom": 1.5, "centre_eV": -7.33, "lower_mark_eV": -10.0, "upper_mark_eV": -2.4}, "Sn 5p": {"electrons_per_atom": 2.7, "centre_eV": -3.18, "lower_mark_eV": -7.8, "upper_mark_eV": -0.6}}, "states_at_the_fermi_level_per_eV_per_atom": 0.51, "mean_states_per_eV_per_atom_in_ranges_from_the_fermi_level": {"−1.5 to 0 eV": 0.51, "−0.3 to 0 eV": 0.43, "0 to 0.3 eV": 0.47, "0 to 1.5 eV": 0.33}, "shares_at_the_fermi_level_percent": {"Sn 5p": 59, "Ir 5d": 16, "Sn 5s": 9, "Ba 5d": 8, "the rest": 7}, "states_at_the_fermi_level_per_eV_per_atom_of_its_element": {"Ba 5d": 0.32, "Ir 5d": 0.47, "Sn 5s": 0.065, "Sn 5p": 0.43}}, "structure": {"cell": {"a": 7.13, "c": 24.77}, "sites": [["Ba", "2a", 0, 0, 0], ["Ba", "4d", 0, 0.5, 0.25], ["Ir", "8g", 0, 0.5, 0.0891], ["Sn", "4e", 0, 0, 0.1971], ["Sn", "4e", 0, 0, 0.3084], ["Sn", "8j", 0.2131, 0.5, 0], ["Sn", "16m", 0.2443, 0.2443, 0.1249]], "relaxed_in": "r²SCAN", "starting_structure": "a guess, made by putting other elements into another crystal's structure, and relaxing or resizing it with learned potentials"}, "ground_state": {"method": "r²SCAN", "program": "our DFT code", "energy_above_hull_meV_per_atom": 45, "magnetic_order": "none"}, "notes_on_the_results": {"notes": ["Within 1.5 eV of the Fermi level the density of states, per eV and atom and averaged over about 0.1 eV, is highest (0.65) at −0.85 eV. Within 1.5 eV of the Fermi level it is lowest (0.19) at +0.70 eV."]}, "run_times": {"this_property": ["Our DFT code, r²SCAN single point with density of states, 2 runs (23 atoms, 5×5×5 k-mesh, 10×10×10 k-mesh for the density of states): 2.4 to 3.5 min each on 16 vCPUs (Intel Xeon).", "Of these, the runs added for the analysis of the shells (methods run: r²SCAN) used 38 vCPU-minutes.", "Of these, the runs added for the analysis of the Fermi level (methods run: r²SCAN) used 57 vCPU-minutes.", "A calculation may also rest on runs that weren't added for it."]}}